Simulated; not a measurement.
{"formula": "Ca5Mg6", "space_group": "C2/m", "property": "electric field gradients and quadrupole couplings", "method": {"name": "r²SCAN", "program": "dft", "known_error": "In our tests on 74 crystals, 83 quadrupole couplings of various elements lay typically 10% from the measured ones, and within 25% four times in five, though small ones can be far off."}, "notes": ["The gradients are for atoms at rest. Vzz is the tensor's principal value of largest size. A coupling is the size of eQVzz/h, for the isotope's tabulated quadrupole moment Q (Stone, IAEA, INDC(NDS)-0833, 2021). A site's number counts its element's sites in the structure's order."], "caution": "Some of these results are doubtful; see the notes after them.", "values": {"sites": {"Ca1": {"Vzz_1e21_V_per_m2": 0.55, "asymmetry": 0.68, "isotope": "43Ca", "quadrupole_coupling_size_MHz": 0.538, "highest_NQR_line_MHz": 0.11}, "Ca2": {"Vzz_1e21_V_per_m2": 0.35, "asymmetry": 0.62, "isotope": "43Ca", "quadrupole_coupling_size_MHz": 0.349, "highest_NQR_line_MHz": 0.072}, "Ca3": {"Vzz_1e21_V_per_m2": -0.39, "asymmetry": 0.3, "isotope": "43Ca", "quadrupole_coupling_size_MHz": 0.381, "highest_NQR_line_MHz": 0.081}, "Mg1": {"Vzz_1e21_V_per_m2": 0.1, "asymmetry": 0.59, "Vzz_axis": "at 85° to its shortest bond (to Mg)", "isotope": "25Mg", "quadrupole_coupling_size_MHz": 0.485, "highest_NQR_line_MHz": 0.137}, "Mg2": {"Vzz_1e21_V_per_m2": -0.43, "asymmetry": 0.56, "Vzz_axis": "at 87° to its shortest bond (to Mg)", "isotope": "25Mg", "quadrupole_coupling_size_MHz": 2.07, "highest_NQR_line_MHz": 0.588}, "Mg3": {"Vzz_1e21_V_per_m2": 0.18, "asymmetry": 0.03, "Vzz_axis": "towards a neighbouring Ca", "isotope": "25Mg", "quadrupole_coupling_size_MHz": 0.875, "highest_NQR_line_MHz": 0.263}}}, "structure": {"cell": {"a": 18.504, "b": 5.535, "c": 6.583, "beta": 90.78}, "sites": [["Ca", "2a", 0, 0, 0], ["Ca", "4i", 0.2615, 0, 0.3246], ["Ca", "4i", 0.3706, 0, 0.8267], ["Mg", "4i", 0.084, 0, 0.4801], ["Mg", "4i", 0.1759, 0, 0.8706], ["Mg", "4i", 0.4477, 0, 0.3087]], "relaxed_in": "r²SCAN", "starting_structure": "a calculated one from the Alexandria database"}, "ground_state": {"method": "r²SCAN", "program": "dft", "energy_above_hull_meV_per_atom": 66, "magnetic_order": "none"}, "notes_on_the_results": {"notes": ["At Mg1, a coarser mesh of k-points changes the gradient by 7%.", "At Ca1, Ca2 and Ca3, a coarser mesh of k-points may change the gradient by up to a quarter, or by 0.04 × 10²¹ V/m² where it is small."]}, "run_times": {"this_property": ["r²SCAN single point with electric field gradients, 2 runs (11 atoms): 10 s (270 k-points) and 21 s (576 k-points) on 16 vCPUs (AMD EPYC)."]}}